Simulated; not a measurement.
{"formula": "Ag3Sc2GeSe6", "space_group": "C2/m", "property": "optical response and colour of a metal", "method": {"name": "r²SCAN", "program": "dft", "known_error": "In our tests on 21 metals, its reflectance near 633 nm missed the measured one by 4 percentage points in the median, but by 19 to 28 in copper, TiN and AuAl₂, and in an earlier test by 38 in VN."}, "notes": ["The spectrum is that of independent particles, without local fields or spin–orbit coupling. The free electrons' damping isn't calculated, but taken as 0.1 eV. The transitions between bands are smeared by 0.1 eV, and their lifetimes, which would smooth peaks and dips, are left out.", "A reflectance is a flat surface's at normal incidence, and the colour is that of its mirror reflection in daylight. They and ε are means over polarisations. The film is free-standing and has that mean ε, and the sunlight is AM1.5G. The sphere is far smaller than the wavelength, and a value for a range is a mean over photon energy.", "r²SCAN puts the filled d bands of Ag too high, so any transitions from them begin too low, in a true metal by some tenths of an eV.", "The lowest plasmon is taken as the first energy at which ε₁ rises through zero with an ε₂ under 2, or under 5 if that zero is sharp. The strongest peak of energy loss can lie far higher. Over 8 eV ε₁ often grazes zero, so the plasmon can be many eV wide, and another zero could have counted. Its energy hasn't been tested against measurement."], "values": {"unscreened_plasma_energy_of_free_electrons_eV": 1.85, "least_unscreened_plasma_energy_over_polarisations_eV": 1.6, "polarisation_of_plasmon_and_onset": "in the direction in which the crystal conducts best", "lowest_plasmon_eV": 16.51, "interband_onset_eV": null, "reflectance_percent": {"450 nm": 39, "550 nm": 34, "633 nm": 32, "650 nm": 33}, "permittivity_at_633_nm": {"ε1": 11, "ε2": 6.1}, "interband_ε2": {"0.5 eV": 5.7, "0.75 eV": 9.2, "1 eV": 7.1, "1.25 eV": 5.5, "1.5 eV": 4.1, "2 eV": 5.8, "3 eV": 10, "5 eV": 9.5}, "colour_CIELAB": {"L*": 65, "a*": -1, "b*": -6, "C*": 6}, "sunlight_absorbed_by_an_opaque_piece_percent": 67, "daylight_through_a_10_nm_film_percent": 48, "width_of_hyperbolic_range_eV": 0.0, "absorption_of_a_small_sphere_in_water_um2_per_um3": {"400 to 700 nm": 6.9, "700 to 1350 nm": 4.1}, "mean_interband_ε2_from_800_to_2500_nm": 6.7}, "structure": {"cell": {"a": 17.516, "b": 3.895, "c": 7.871, "beta": 104.09}, "sites": [["Ag", "2a", 0, 0, 0], ["Ag", "4i", 0.3283, 0, 0.6529], ["Sc", "4i", 0.3344, 0, 0.1599], ["Ge", "2c", 0, 0, 0.5], ["Se", "4i", 0.1591, 0, 0.5961], ["Se", "4i", 0.174, 0, 0.0843], ["Se", "4i", 0.4966, 0, 0.2543]], "relaxed_in": "r²SCAN", "starting_structure": "a calculated one from the Alexandria database"}, "ground_state": {"method": "r²SCAN", "program": "dft", "energy_above_hull_meV_per_atom": 79, "magnetic_order": "none"}, "notes_on_the_results": {"notes": ["The free electrons' plasma energy is 1.85 eV (2.2 along b, 1.7 nearly perpendicular to the ab plane and 1.6 at 3° from a). The plasmon is given for light polarised in the direction in which the crystal conducts best. That polarisation's ε₁ first rises through zero at 0.47 eV, but with an ε₂ of 11 that is too damped to count as a plasmon. The lowest zero that is sharp, or has little loss, is the plasmon at 16.51 eV.", "Up to 8 eV, the mean ε₂ of the transitions between bands has local peaks of 11 at 0.8 eV and 15 at 3.9 eV. For light polarised in the direction in which the crystal conducts best, the ε₂ of the transitions between bands is already over 1 at 0.3 eV, the lowest energy that is looked at, so no onset is given. A clear window, in which it stays under 1 just above the plasmon, is looked for only where the plasmon lies under 5 eV.", "At 633 nm, depending on the polarisation, the reflectance runs from 28 to 36%, a contrast of 8 points.", "Between 0.5 and 5 eV, a small sphere of it in water absorbs with its most prominent peak at 0.96 eV, where its cross-section for each volume is 5.2 μm² per μm³ and ε is 4.4 + 9.7i for the polarisation that absorbs most. By 5 eV that cross-section has risen further, to 57. The sphere's plasmon needs ε₁ near −3.5 and a small ε₂.", "From 4.04 eV to 4.64 eV, ε₁ is negative for one polarisation and positive for another, and that is the widest of several such stretches. But to count as hyperbolic it has to be larger in size than ε₂ in both, and no such range is 0.05 eV wide. Within that stretch it comes nearest at 4.57 eV, where ε is −1.4 + 13i at 44° from a and 1.6 + 15i at 30° from c.", "The remaining notes are on the crystal's structure and ground state.", "The ground state's Fermi level lies about 0.7 eV below a gap of about 0.6 eV, with 1 hole between them for every 12 atoms."]}, "run_times": {"this_property": ["r²SCAN single point with independent-particle optics (12 atoms, 240 k-points, 120-point k-mesh for the optics, 179 bands, k·p interpolation between the k-points): 24 s on 16 vCPUs (AMD EPYC)."]}}